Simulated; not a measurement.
{"formula": "Au4Al", "space_group": "I4/m", "property": "Mössbauer parameters", "of": {"nucleus": "197Au"}, "method": {"name": "r²SCAN", "program": "dft", "known_error": "Those of linear gold(I) were 11 to 38% too small, and those of square-planar gold(III) up to 1.9 mm/s off, most of all where the measured one is near zero."}, "notes": ["Spin–orbit coupling is left out, which can move the gradients at and beside Au. In our tests it moved some heavy elements' by next to nothing, and Bi's in Bi₂Se₃ by over half.", "Where the asymmetry is near 1, the signs and Vzz's axis say little."], "caution": "The crystal's structure or ground state is in some doubt; see the notes after the results.", "values": {"sites": {"Au": {"isomer_shift_mm_per_s": null, "quadrupole_splitting_mm_per_s": 0.34, "Vzz_1e21_V_per_m2": 2.8, "asymmetry": 0.93, "Vzz_axis": "at right angles to c"}}}, "structure": {"cell": {"a": 7.532, "c": 2.995}, "sites": [["Au", "8h", 0.2229, 0.4217, 0], ["Al", "2a", 0, 0, 0]], "relaxed_in": "r²SCAN", "starting_structure": "a calculated one from the Alexandria database"}, "ground_state": {"method": "r²SCAN", "program": "dft", "energy_above_hull_meV_per_atom": 19, "magnetic_order": "none"}, "notes_on_the_results": {"notes": ["The parameters are for atoms at rest. Velocities are for the γ ray of 77.3 keV. The splitting has the sign of eQVzz, for the ground level's tabulated quadrupole moment Q of +547 mb (Stone, IAEA, INDC(NDS)-0833, 2021).", "At Au the isomer shift comes out as +0.65 mm/s.", "By Löwdin's projections in the DFT code, Au's d orbitals hold 9.72 electrons, and dxy + dx²−y² − (dxz + dyz)/2 − dz² is +0.03, with z along the axis of Vzz. These counts move charge from anions to cations, so they compare only between sites with like neighbours, and to about 0.03 electron. A positive imbalance makes Vzz more positive, but uneven p orbitals, which aren't counted, often outweigh it.", "The isomer shift is against a source in Pt, from the density at the nucleus by a straight line that is fitted to the measured shifts of 12 sites. It misses those by nearly a fifth of their range, so the shift isn't given as a value.", "The remaining notes are on the crystal's structure and ground state.", "The crystal lies 19 meV per atom above another structure of this formula, a measured one (COD 1523317) in space group P2_13."]}, "run_times": {"this_property": ["r²SCAN single point with electric field gradients (5 atoms, 4,860 k-points): 1.9 min on 4 vCPUs (Intel Xeon).", "r²SCAN single point with electric field gradients on a coarser k-mesh as a check (5 atoms, 2,187 k-points): 18 s on 4 vCPUs (Intel Xeon).", "r²SCAN single point (5 atoms, 1,029 k-points): 17 s on 4 vCPUs (Intel Xeon).", "Together these used 10 vCPU-minutes."]}}